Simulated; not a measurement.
{"formula": "Cs2Cu2ZrTe4", "space_group": "C222", "property": "band gap", "method": {"name": "HSE06, without phonons or spin–orbit coupling, but for the values that name the coupling", "program": "dft", "known_error": "In our tests on nine compounds of Cu with an early transition metal, HSE06 was usually too wide, by 0.3 eV on average, and in two such oxides of Ag it was within 0.25."}, "notes": ["The change that spin–orbit coupling makes to the gap is from HSE06 made self-consistent with it.", "Coordinates of k are in the reciprocal axes of the conventional cell."], "values": {"band_gap_eV": 1.9, "gap_type": "indirect", "valence_top_at": "zone-boundary point k = (0, 0, 0.5)", "conduction_bottom_at": "zone-boundary point k = (0, 1, 0)", "least_direct_gap_eV": 2.31, "least_direct_gap_at": "zone-boundary point k = (0, 0, 0.5)", "band_gap_with_spin_orbit_eV": 1.87, "least_direct_gap_with_spin_orbit_eV": 2.28}, "structure": {"cell": {"a": 6.232, "b": 15.326, "c": 6.235}, "sites": [["Cs", "4k", 0.25, 0.25, 0.2493], ["Cu", "2a", 0, 0, 0], ["Cu", "2c", 0.5, 0, 0.5], ["Zr", "2b", 0, 0.5, 0], ["Te", "8l", 0.2406, 0.0973, 0.7407]], "relaxed_in": "r²SCAN+rVV10", "starting_structure": "a calculated one, made by putting other elements into a structure from the Materials Project or the Crystallography Open Database and relaxing it with the learned potential PET-OMat"}, "ground_state": {"method": "r²SCAN+rVV10", "program": "dft", "energy_above_hull_meV_per_atom": 0, "band_gap_eV": 1.45, "band_gap_with_spin_orbit_eV": 1.43, "magnetic_order": "none"}, "run_times": {"this_property": ["HSE06 single point with band energies, 2 runs (9 atoms): 35 s (3×3×3 k-mesh, bands at 2 k-points) and 71 s (75 k-points, bands at 6 k-points) on 16 vCPUs (Intel Xeon).", "HSE06+SOC single point with band energies (9 atoms, 3×3×3 k-mesh, bands at 2 k-points): 2.1 min on 32 vCPUs (Intel Xeon).", "Together these used 94 vCPU-minutes."]}}